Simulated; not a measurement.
{"formula": "RbBiSnS3", "space_group": "P2_1/m", "property": "band gap", "method": {"name": "HSE06, without phonons or spin–orbit coupling, but for the values that name the coupling", "program": "dft", "known_error": "In our tests on 56 compounds of Tl, Pb or Bi, HSE06 without spin–orbit coupling missed the measured gap by 0.5 eV on average, and was usually too wide."}, "notes": ["HSE06's band edges were sought on its k-mesh, at points where the ground state's bands lie at or near their edges, and where its own levels pointed to a narrower gap. So a place that symmetry doesn't fix is usually taken from those bands, and is only rough.", "The change that spin–orbit coupling makes to the gap is from HSE06 made self-consistent with it.", "In our tests on 16 gaps under 4 eV, HSE06 with the coupling was 0.2 eV narrower than measured on average, and it can be 1 eV narrower in an ionic crystal.", "Coordinates of k are in the reciprocal axes of the conventional cell."], "caution": "The crystal's structure or ground state is in some doubt; see the notes after the results.", "structure": {"cell": {"a": 7.904, "b": 3.993, "c": 11.703, "beta": 107.71}, "sites": [["Rb", "2e", 0.0866, 0.25, 0.1851], ["Bi", "2e", 0.5716, 0.25, 0.1514], ["Sn", "2e", 0.2906, 0.25, 0.5428], ["S", "2e", 0.2636, 0.25, 0.9507], ["S", "2e", 0.5664, 0.25, 0.7334], ["S", "2e", 0.8511, 0.25, 0.3727]], "relaxed_in": "r²SCAN+rVV10", "starting_structure": "a calculated one from the Alexandria database"}, "values": {"band_gap_eV": 1.89, "gap_type": "indirect", "valence_top_at": "near k = (0.5, 0.1, 0)", "conduction_bottom_at": "zone-boundary point k = (0.5, 0, −0.5)", "least_direct_gap_eV": 2.12, "least_direct_gap_at": "near k = (0.29, 0, 0.24)", "band_gap_with_spin_orbit_eV": 1.5, "least_direct_gap_with_spin_orbit_eV": 1.7}, "ground_state": {"method": "r²SCAN+rVV10", "program": "dft", "energy_above_hull_meV_per_atom": 34, "band_gap_eV": 1.53, "band_gap_with_spin_orbit_eV": 1.18, "magnetic_order": "none"}, "notes_on_the_results": {"notes": ["The remaining notes are on the crystal's structure and ground state.", "The crystal's relaxation moved far from the starting structure."]}, "run_times": {"this_property": ["HSE06 single point with band energies, 2 runs (12 atoms): 9 s (18 k-points, bands at 4 k-points) and 15 s (30 k-points, bands at 8 k-points) on 16 vCPUs (AMD EPYC).", "HSE06+SOC single point with band energies (12 atoms, 18 k-points, bands at 4 k-points): 68 s on 16 vCPUs (AMD EPYC).", "Together these used 25 vCPU-minutes."]}}